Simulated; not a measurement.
{"formula": "ZnSe", "space_group": "F-43m", "property": "relaxed structure and ground state", "method": {"name": "MS2", "program": "VASP 6.6.1", "in_general": "The crystal is relaxed with density functional theory in VASP, a plane-wave PAW code, using MS2, a meta-GGA functional, with spin. DFT starts from a learned potential's guess (PET-MAD or PET-OMat) where that lies near the starting structure, and from the starting structure too where the guess goes far. A few collinear magnetic orders are tried wherever a moment survives, and the relaxation keeps the starting symmetry unless such an order lowers it. All this is at 0 K, for perfectly ordered crystals, without zero-point energy, spin–orbit coupling, a Hubbard U or long-range dispersion forces. VASP gives the energies, forces and stresses, and our own optimiser moves the atoms and the cell, with the stress corrected for the finite cutoff. In our tests, runs on one structure settled in states up to 0.17 eV per atom apart, and volumes were up to 8% too small."}, "values": {"volume_Å3_per_atom": 22.47, "density_g_per_cm3": 5.33, "formation_energy_eV_per_atom": -0.67, "band_gap_eV": 1.68, "least_direct_gap_eV": 1.68, "magnetic_order": "none"}, "structure": {"cell": {"a": 5.644}, "sites": [["Zn", "4a", 0, 0, 0], ["Se", "4c", 0.25, 0.25, 0.25]], "relaxed_in": "MS2", "starting_structure": "a measured one from the Crystallography Open Database", "before_relaxation": {"space_group": "F-43m", "cell": {"a": 5.668}, "sites": [["Zn", "4a", 0, 0, 0], ["Se", "4c", 0.25, 0.25, 0.25]]}}, "measured": ["Measured at an unlisted temperature: a = 5.668 Å (Wyckoff, Crystal Structures, volume 1, 1963; COD 9008857). The relaxed volume is 1.3% smaller."], "notes_on_the_results": {"notes": ["Relaxed ZnSe: space group F-43m, 2 atoms in the primitive cell, 22.47 Å³ per atom, 5.33 g/cm³", "Neighbours: Zn has 4 Se at 2.44 Å [ZnSe₄ tetrahedron]. Se has 4 Zn at 2.44 Å. The shortest Zn–Zn distance is 3.99 Å.", "Formation energy: −0.670 eV per atom, from hcp Zn (space group P6_3/mmc) and trigonal Se (space group P3_121).", "Magnetism: no moments survive from a start with parallel spins.", "Band gap (MS2): 1.68 eV, direct, at Γ."]}, "run_times": {"this_calculation": ["VASP, MS2 single point, 2 runs (2 atoms): 34 s (5×5×5 k-mesh, spin-polarised, light settings) and 34 s (432 k-points) on 4 vCPUs.", "The learned potential PET-OMat, finite-difference Hessian to precondition DFT's relaxation (2 atoms): 11 s on 4 vCPUs (AMD EPYC).", "VASP, MS2 relaxation (2 atoms, 5×5×5 k-mesh, 3 steps): 72 s on 4 vCPUs (Intel Xeon).", "VASP, MS2 single point with band energies (2 atoms, 6×6×6 k-mesh, bands at 70 k-points): 77 s on 4 vCPUs (AMD EPYC).", "Together these used 15 vCPU-minutes."]}}